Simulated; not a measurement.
{"material": "amorphous SiO₂/largely crystalline HfO₂ with an oxide layer of 50% Ac and 50% P", "family": "dipole layers between amorphous silica and largely crystalline hafnia", "design": {"dopant": "P", "codopant": "Ac", "share": 50}, "added_cations_1e14_per_cm2": {"Ac": 3.63, "P": 3.63}, "method": "Learned potentials made this structure. NEP89 quenched the two films, and PET-MAD relaxed them, and then, with every mass set to 25 u, melted the middle of the stack at 5000 K, held it at 3200 K for 4.5 ps, cooled it to 1400 K in 9 ps and then to 100 K, and relaxed it. r²SCAN at 500 eV (PAW, Γ point, dipole correction) then relaxed it for up to 12 steps, towards 0.12 eV/Å. Atoms tagged 0 stayed where the potentials put them, and those tagged 2 moved as one body. The undoped stacks' and crystalline oxides' values were calculated beforehand in the DFT code, with the same PAW files. A threshold shift is the vacuum step of a blank, which is the same stack with a layer of HfO₂, less this stack's. In trials with P alone, no chain of bonds joined the silica to the hafnia in 3 of 16 cells. The shift of such a cell is that of two separate faces with the oxide between them, and not of a bonded gate stack.", "check_against_measurements": "This method missed its check: for six elements, differences between mean shifts were 0.32 V off, where 0.25 was allowed and predicting no change gives 0.44. That supports a large change's direction, and not its size. The other quantities are unchecked. No measured shift was compared for Ac. No measured shift was compared for P.", "limits": "There is no silicon channel, gate metal or fixed charge, and the layer was put at the interface by hand. The potentials have no explicit long-range electrostatics. PET-MAD's energies favour large dipoles more than r²SCAN's do, so it probably exaggerates differences between layers. The slab's free faces can set its gap. The melt's height is fixed by an assumed volume for each oxide, which the added thickness mostly repeats.", "note": "This is one small glass. Its step scatters from glass to glass by 0.6 to 1.2 V, depending on the layer, so only the mean of many is a prediction. A state's shares are as the DFT code divides it among the atoms, and another division would give other shares.", "zero_of_the_shifts": "The blank only adds HfO₂ to HfO₂, which should shift nothing, yet its vacuum step lies 0.26 ± 0.05 V from that of the stack with no layer, for an unknown cause. So the zero of these shifts is unsure by about that much, and those from the blank were mostly more negative than the measured ones.", "threshold_shift_of_all_cells_V": {"mean": -0.328, "standard_error": 0.091, "cells": 127, "mean_from_the_stack_with_no_layer": -0.067}, "r2SCAN": {"vacuum_step_hafnia_less_silica_eV": 0.003, "slab_gap_eV": 3.955, "highest_filled_state_shares": {"Si": 0.0, "O": 0.95, "Hf": 0.05, "Ac": 0.0, "P": 0.0}, "lowest_empty_state_shares": {"Si": 0.3, "O": 0.62, "Hf": 0.04, "Ac": 0.02, "P": 0.01}, "threshold_shift_V": -0.624, "largest_force_left_eV_per_angstrom": 0.21, "dopants": {"Ac": {"effective_coordination_number": 6.14, "oxygen_bond_angstrom": 2.558, "share_of_its_oxygens_on_Si": 0.24, "share_of_its_oxygens_on_Hf": 0.76}, "P": {"effective_coordination_number": 3.89, "oxygen_bond_angstrom": 1.541, "share_of_its_oxygens_on_Si": 0.5, "share_of_its_oxygens_on_Hf": 0.31}}, "Si_O_Si_bridges": 41, "oxygens_on_one_Si": 14, "O_O_bonds": 0}, "structure_from_the_learned_potentials": {"cell_angstrom": [10.5, 10.5, 31.0], "elements": "Si O O Si Si O O O O Si O O O Si O Si O Si O O O O Si O Si Si Si Si O O Si O O O Si Si Si Si O O O O Si O O O Si O O O O O O O O Si O O O O O O O O O Si O Si O Si O Si O O O Hf O O Hf O Hf Hf Hf O O Hf Hf O Hf O O O Hf O Hf O O O O O Hf Hf O O Hf O Hf O O O O O O Hf Hf O O Hf O O O O O Hf O Hf O O O Hf O Hf O O O Hf Hf O O Hf O O O O O Ac O P P P O Ac O O O O P O O O Ac O Ac O O O O O", "tags": "011110101110101011011100011100110011010010000101001111111101111000100001212211212121211222211211112122212211112111122122121122222212211212112121111111111111111111111111", "positions_angstrom": [[6.169, 8.598, 8.872], [0.594, 3.079, 12.594], [9.919, 3.126, 10.214], [8.84, 9.89, 11.226], [8.544, 5.241, 13.162], [3.147, 6.063, 7.113], [4.199, 5.831, 10.454], [7.966, 6.501, 6.37], [5.26, 8.209, 10.164], [1.73, 10.156, 14.441], [7.305, 4.27, 13.0], [3.481, 0.656, 8.533], [9.381, 0.112, 12.646], [1.668, 5.991, 7.803], [3.139, 10.264, 15.168], [1.436, 3.488, 6.504], [1.301, 1.009, 13.764], [1.916, 2.439, 13.31], [7.749, 8.847, 9.064], [7.822, 6.734, 13.262], [4.991, 1.114, 10.56], [9.594, 5.119, 11.945], [9.06, 3.06, 6.85], [9.16, 4.525, 7.494], [2.323, 1.757, 8.72], [0.183, 4.013, 11.365], [6.321, 2.983, 12.876], [2.546, 6.026, 10.65], [2.502, 4.258, 5.491], [5.231, 5.897, 5.713], [8.377, 7.519, 9.822], [9.232, 5.195, 14.645], [0.892, 1.212, 9.242], [1.892, 6.64, 9.283], [5.507, 6.76, 10.814], [10.403, 6.138, 15.299], [6.396, 6.218, 6.857], [2.163, 7.285, 13.544], [6.425, 4.864, 7.794], [9.197, 1.808, 7.883], [0.986, 6.334, 14.128], [5.918, 7.503, 7.713], [6.14, 3.351, 7.217], [2.119, 2.193, 7.168], [5.834, 2.175, 8.287], [3.115, 2.8, 9.775], [3.899, 4.96, 6.14], [2.474, 6.921, 12.006], [10.445, 3.09, 5.909], [4.702, 3.563, 6.468], [4.312, 5.982, 16.996], [3.053, 2.014, 12.226], [1.559, 4.76, 10.92], [0.202, 5.523, 16.727], [5.783, 6.262, 14.838], [4.08, 2.372, 11.06], [5.271, 3.343, 11.663], [9.078, 0.499, 10.102], [7.493, 2.953, 6.335], [5.582, 2.647, 14.214], [7.126, 6.555, 10.403], [9.254, 8.33, 10.958], [2.521, 3.352, 14.447], [9.209, 6.753, 8.701], [0.376, 6.528, 6.882], [5.028, 0.92, 8.951], [7.313, 9.915, 11.948], [9.854, 1.72, 9.365], [5.696, 10.062, 8.451], [9.309, 6.097, 7.252], [1.32, 4.409, 7.864], [4.52, 6.988, 15.746], [7.374, 10.18, 23.691], [0.534, 9.921, 15.574], [2.12, 2.445, 25.457], [5.624, 3.816, 23.982], [5.565, 3.785, 21.829], [1.747, 8.89, 21.986], [3.876, 6.4, 25.084], [3.723, 8.312, 20.468], [2.124, 3.815, 23.984], [9.48, 0.428, 18.936], [9.123, 9.066, 23.984], [7.023, 4.741, 19.494], [5.627, 5.255, 25.508], [7.504, 8.302, 21.102], [3.818, 6.695, 21.459], [7.373, 7.654, 23.5], [0.376, 6.402, 25.084], [0.371, 7.654, 23.5], [9.124, 7.696, 25.458], [9.098, 3.828, 21.82], [1.84, 10.0, 20.418], [5.626, 0.005, 25.507], [3.836, 10.125, 17.003], [6.429, 3.185, 17.322], [0.376, 0.983, 20.503], [8.752, 6.537, 20.99], [2.121, 7.695, 25.46], [3.087, 9.934, 18.769], [2.123, 9.066, 23.986], [7.376, 6.401, 25.084], [3.869, 7.654, 23.501], [5.87, 9.31, 21.76], [0.374, 1.152, 25.082], [0.374, 10.179, 23.694], [0.318, 3.018, 21.05], [5.602, 0.034, 17.866], [4.071, 5.652, 19.692], [8.085, 9.896, 19.817], [0.37, 2.403, 23.498], [0.22, 4.277, 19.539], [3.496, 0.48, 21.214], [7.357, 4.919, 21.417], [4.964, 9.919, 20.075], [9.124, 0.004, 25.508], [3.868, 2.403, 23.498], [3.979, 2.444, 21.297], [0.376, 4.93, 23.695], [2.125, 0.004, 25.508], [1.857, 6.281, 21.184], [5.621, 2.446, 25.453], [2.172, 3.435, 21.808], [5.862, 6.299, 18.844], [2.127, 5.253, 25.509], [3.874, 1.152, 25.082], [9.121, 2.446, 25.454], [3.874, 4.93, 23.694], [5.622, 7.696, 25.456], [9.124, 3.817, 23.982], [7.293, 6.429, 17.43], [7.375, 1.153, 25.081], [3.873, 10.179, 23.694], [9.238, 8.9, 21.92], [5.49, 1.505, 20.08], [5.624, 9.067, 23.983], [6.768, 1.707, 18.487], [7.37, 2.406, 23.497], [6.055, 6.545, 21.21], [0.184, 7.487, 21.438], [9.125, 5.255, 25.508], [0.621, 8.487, 19.758], [7.375, 4.932, 23.692], [6.214, 8.239, 19.246], [3.358, 1.656, 17.2], [7.365, 8.992, 16.673], [7.442, 1.792, 12.558], [6.383, 7.156, 13.671], [0.289, 8.714, 16.502], [2.224, 2.343, 18.074], [1.702, 8.829, 13.515], [8.75, 4.404, 17.824], [0.915, 1.578, 17.951], [4.855, 8.404, 16.429], [5.477, 6.844, 12.454], [8.597, 2.239, 19.291], [7.868, 0.394, 13.104], [9.868, 7.713, 15.648], [9.851, 9.207, 17.585], [6.384, 8.532, 14.19], [1.888, 5.93, 18.617], [3.382, 7.045, 14.599], [4.349, 3.596, 15.887], [2.728, 2.432, 19.529], [2.242, 3.763, 17.492], [1.58, 8.066, 16.916], [8.145, 0.655, 17.397], [7.649, 0.191, 14.545]]}, "structure_after_r2SCAN": {"cell_angstrom": [10.5, 10.5, 31.0], "elements": "Si O O Si Si O O O O Si O O O Si O Si O Si O O O O Si O Si Si Si Si O O Si O O O Si Si Si Si O O O O Si O O O Si O O O O O O O O Si O O O O O O O O O Si O Si O Si O Si O O O Hf O O Hf O Hf Hf Hf O O Hf Hf O Hf O O O Hf O Hf O O O O O Hf Hf O O Hf O Hf O O O O O O Hf Hf O O Hf O O O O O Hf O Hf O O O Hf O Hf O O O Hf Hf O O Hf O O O O O Ac O P P P O Ac O O O O P O O O Ac O Ac O O O O O", "tags": "011110101110101011011100011100110011010010000101001111111101111000100001212211212121211222211211112122212211112111122122121122222212211212112121111111111111111111111111", "positions_angstrom": [[6.169, 8.598, 8.872], [0.539, 2.872, 12.447], [9.884, 3.157, 10.134], [8.75, 9.926, 11.255], [8.562, 5.235, 13.053], [3.147, 6.063, 7.113], [4.217, 5.86, 10.447], [7.966, 6.501, 6.37], [5.264, 8.217, 10.162], [1.729, 9.907, 14.35], [7.318, 4.347, 12.674], [3.481, 0.656, 8.533], [9.15, 0.191, 12.688], [1.668, 5.991, 7.803], [3.09, 10.139, 15.155], [1.436, 3.488, 6.504], [1.348, 0.554, 13.317], [1.786, 2.127, 13.197], [7.749, 8.847, 9.064], [7.9, 6.747, 13.195], [4.961, 1.133, 10.548], [9.706, 5.116, 11.917], [9.06, 3.06, 6.85], [9.16, 4.525, 7.494], [2.323, 1.757, 8.72], [0.201, 3.95, 11.316], [6.248, 3.138, 12.719], [2.554, 5.949, 10.631], [2.502, 4.258, 5.491], [5.231, 5.897, 5.713], [8.383, 7.534, 9.833], [9.141, 5.034, 14.562], [0.892, 1.212, 9.242], [1.892, 6.64, 9.283], [5.522, 6.785, 10.85], [10.333, 5.862, 15.319], [6.396, 6.218, 6.857], [2.175, 6.906, 13.619], [6.425, 4.864, 7.794], [9.197, 1.808, 7.883], [1.004, 5.958, 14.215], [5.918, 7.503, 7.713], [6.14, 3.351, 7.217], [2.119, 2.193, 7.168], [5.834, 2.175, 8.287], [3.114, 2.825, 9.71], [3.899, 4.96, 6.14], [2.425, 6.71, 12.04], [10.445, 3.09, 5.909], [4.702, 3.563, 6.468], [4.397, 5.372, 16.881], [3.059, 2.051, 12.185], [1.587, 4.649, 10.832], [-0.001, 5.226, 16.762], [5.96, 6.117, 14.806], [4.054, 2.409, 11.008], [5.194, 3.46, 11.499], [9.096, 0.501, 10.113], [7.493, 2.953, 6.335], [5.522, 2.985, 14.091], [7.131, 6.569, 10.392], [9.216, 8.371, 10.982], [2.174, 2.819, 14.556], [9.209, 6.753, 8.701], [0.376, 6.528, 6.882], [5.028, 0.92, 8.951], [7.168, 9.953, 11.826], [9.854, 1.72, 9.365], [5.696, 10.062, 8.451], [9.309, 6.097, 7.252], [1.32, 4.409, 7.864], [4.561, 6.472, 15.705], [7.06, 9.596, 23.749], [0.432, 9.796, 15.411], [1.807, 1.86, 25.515], [5.311, 3.231, 24.04], [5.226, 3.242, 21.887], [1.368, 8.328, 22.054], [3.562, 5.815, 25.142], [3.398, 7.766, 20.647], [1.81, 3.23, 24.042], [9.251, -0.005, 18.938], [8.81, 8.482, 24.042], [6.768, 4.093, 19.548], [5.313, 4.67, 25.566], [7.242, 7.708, 21.082], [3.574, 6.096, 21.531], [7.059, 7.07, 23.558], [0.062, 5.817, 25.142], [0.058, 7.069, 23.558], [8.81, 7.111, 25.515], [8.82, 3.251, 21.89], [1.548, 9.334, 20.452], [5.312, -0.58, 25.565], [3.519, 9.521, 17.03], [6.14, 2.632, 17.388], [0.105, 0.365, 20.534], [8.46, 5.943, 21.065], [1.807, 7.11, 25.517], [2.84, 9.302, 18.845], [1.81, 8.481, 24.044], [7.062, 5.816, 25.142], [3.555, 7.069, 23.559], [5.645, 8.749, 21.76], [0.06, 0.567, 25.14], [0.06, 9.594, 23.752], [0.02, 2.435, 21.09], [5.272, -0.499, 17.974], [3.796, 5.15, 19.685], [7.972, 9.105, 19.626], [0.056, 1.818, 23.556], [-0.076, 3.76, 19.62], [3.146, -0.098, 21.26], [7.07, 4.309, 21.467], [4.636, 9.357, 20.116], [8.81, -0.58, 25.566], [3.554, 1.818, 23.556], [3.642, 1.85, 21.366], [0.062, 4.346, 23.753], [1.811, -0.581, 25.566], [1.616, 5.689, 21.314], [5.308, 1.861, 25.511], [1.84, 2.854, 21.894], [5.624, 5.654, 18.875], [1.813, 4.668, 25.567], [3.561, 0.567, 25.14], [8.808, 1.861, 25.511], [3.561, 4.345, 23.752], [5.308, 7.111, 25.514], [8.811, 3.232, 24.04], [7.198, 5.896, 17.613], [7.061, 0.568, 25.138], [3.56, 9.594, 23.752], [8.938, 8.312, 21.958], [5.171, 0.942, 20.181], [5.31, 8.482, 24.041], [6.458, 1.194, 18.584], [7.056, 1.821, 23.555], [5.801, 5.954, 21.213], [-0.114, 6.86, 21.517], [8.812, 4.67, 25.566], [0.42, 7.716, 19.771], [7.061, 4.347, 23.75], [5.843, 7.64, 19.248], [2.959, 1.049, 17.348], [7.17, 8.405, 17.079], [7.229, 1.859, 12.325], [6.478, 7.137, 13.713], [0.274, 8.58, 16.36], [1.892, 1.855, 18.158], [1.753, 8.448, 13.671], [8.551, 3.848, 17.833], [0.508, 1.214, 18.016], [4.665, 7.9, 16.434], [5.53, 6.923, 12.485], [8.287, 1.69, 19.444], [7.596, 0.496, 13.005], [9.921, 7.482, 15.593], [9.89, 8.988, 17.512], [6.505, 8.461, 14.344], [1.591, 5.459, 18.737], [3.447, 6.49, 14.534], [4.097, 2.93, 15.923], [2.344, 1.909, 19.633], [2.01, 3.269, 17.582], [1.661, 8.064, 16.723], [7.849, 0.208, 17.465], [7.209, 0.418, 14.405]]}, "run_times": ["melt and quench of 2 cells with the learned potential PET-MAD, 64 runs (168 atoms): 2,144 to 7,727 s each on 4 vCPUs (AMD EPYC, Intel Xeon).", "r²SCAN relaxation, 127 runs (168 atoms): 392 to 2,006 s each on 16 vCPUs (AMD EPYC, Intel Xeon).", "HSE06 single point, 4 runs (168 atoms): 931 to 1,715 s each on 16 vCPUs (AMD EPYC, Intel Xeon)."]}